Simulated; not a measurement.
{"formula": "CoAs2", "space_group": "P2_1/c", "property": "point defect", "of": {"defect": "Te on As's site", "site": ["As", "4e", 0.3459, 0.6324, 0.1335]}, "method": {"name": "HSE06 supercell at one k-point, with the atoms held where r²SCAN left them after a search in PBEsol, and corrected for its size", "program": "VASP 6.6.1, with our DFT code for the band gap and the permittivities, and pydefect 0.10.1 for the correction", "known_error": "Twenty donors' levels were 0.13 eV from measured ones on average, but the eight deeper than 0.1 eV were 0.3 off and the worst 1.2."}, "notes": ["Only the nearest neighbours are listed, so longer bonds may be left out.", "A shallow level's depth isn't the hybrid's own, since the model takes its mass and permittivity from the study in r²SCAN. HSE06 may make the gap of a non-magnetic compound of Co far too wide, as it does pyrite's by over 1 eV, so levels may lie nearer one edge or both than is given."], "caution": "Some of these results are doubtful; see the notes after them.", "structure": {"cell": {"a": 5.886, "b": 5.847, "c": 5.937, "beta": 115.78}, "sites": [["Co", "4e", 0.2286, 0.0012, 0.2157], ["As", "4e", 0.1571, 0.1344, 0.8259], ["As", "4e", 0.3459, 0.6324, 0.1335]], "relaxed_in": "r²SCAN", "starting_structure": "a measured one from the Crystallography Open Database"}, "values": {"host_band_gap_eV": 0.28, "stable_charges": [1, 0], "transition_levels": [{"charges": "+1/0", "above_valence_band_eV": 0.28, "below_conduction_band_eV": 0.0, "kind": "shallow donor"}]}, "ground_state": {"method": "r²SCAN", "program": "our DFT code", "energy_above_hull_meV_per_atom": 0, "magnetic_order": "none"}, "notes_on_the_results": {"notes": ["Charges from +1 to −1 were calculated, in a supercell of 72 atoms whose images lie 10.7 Å apart. There, at one mean-value k-point, away from Γ, VASP relaxed nine defect structures with PBEsol, and then, with r²SCAN, the best at each charge that the defect held. A relaxation stops, often at its first step in the second functional, once it is predicted to gain under 4 meV more in the first or 8 meV in the second, and that gain is counted. One that runs out of steps may have up to 50 meV left. The size correction (after Kumagai and Oba) uses a static permittivity of 32 to 39 by axis, from our DFT code's perturbation theory with r²SCAN. That functional gives this crystal a direct gap of only 0.30 eV, so the permittivity is a rough one, from a coarse k-mesh that avoids the points of high symmetry. Of two sites it is on the one that is lowest at a charge of +1, by 0.28 eV in PBEsol. Its other charges were started only there, and on another site its levels may differ.", "VASP then ran HSE06 on two of the defect's structures and on the perfect cell, with the atoms held. Those are the states that were stable in r²SCAN or might become so, and the hybrid hasn't tested any other charge. The valence-band top is the perfect cell's highest level, moved by r²SCAN's step from its k-point to the true top, and the gap of 0.3 eV is HSE06's by our DFT code.", "As the Fermi level rises through the gap, the defect's charge goes from +1 to 0. (+1/0) is shallow: no deeper state of its electron was found, and a hydrogen-like model with a calculated band mass of 0.84 free-electron masses binds it by under 0.01 eV. No negative state was found to be stable in the gap.", "Counting from the valence-band top, the study from r²SCAN's energies, in the same gap, has (+1/0) shallow, under 0.01 eV from the conduction-band bottom by a hydrogen-like model.", "At a charge of +1, it has 3 Co at 2.45 Å and 1 As at 2.61 Å, where As had 3 Co at 2.39 Å and 1 As at 2.47 Å.", "This method can miss carriers that trap themselves on low-spin Co in its oxides, so it may miss one on Co here, and a shallow level may in truth be deep. At a charge of −1 the extra electrons spread widely from each of the search's usual starting structures that settled in PBEsol, whose conduction band lies too low. So four distorted starting structures were relaxed again at a k-point where that band lies 0.09 eV higher. None gave a settled structure with those electrons localised in the gap. A DX centre isn't ruled out.", "The remaining notes are on the crystal's structure and ground state.", "In r²SCAN, a gap as narrow as this crystal's is often half the real one, or less."]}, "run_times": {"this_property": ["Our DFT code, r²SCAN single point (12 atoms, 48 k-points): 10 s on 4 vCPUs (AMD EPYC).", "Our DFT code, HSE06 single point with band energies, 2 runs (12 atoms, 96 k-points): 3.5 min (bands at 5 k-points) and 4.3 min (bands at 7 k-points) on 16 vCPUs (AMD EPYC).", "Our DFT code, r²SCAN single point with band energies (12 atoms, 5×5×5 k-mesh, bands at 4 k-points): 11 s on 4 vCPUs (AMD EPYC).", "Our DFT code, r²SCAN DFPT permittivity and Born charges with their ground state (12 atoms, 48 k-points): 5.2 min on 16 vCPUs (AMD EPYC).", "Our DFT code, r²SCAN DFPT Γ-point phonons with their ground state (12 atoms, 48 k-points): 21 min on 16 vCPUs (AMD EPYC).", "pydefect, finite-size charge corrections, 9 runs: 2 s each on 4 vCPUs (Intel Xeon), summing to 18 s.", "Its runs, timed or not, include those on the perfect crystal, and the semilocal search for the defect's structures."]}}